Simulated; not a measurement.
{"property": "hyperfine couplings of a paramagnetic defect, as ESR and ENDOR would see them", "host": "wurtzite GaN", "formula": "GaN", "defect": "Fe on a site of Ga next to a vacancy of Ga", "symbol": "Fe_Ga–v_Ga", "charge": 1, "spin_S": "3/2", "method": "HSE06 in the plane-wave PAW program VASP 6.6.1 (a patched build), in a supercell at a fixed spin. The starting structure and the spin came from an earlier search over sites, shapes and spins, in r²SCAN and HSE06 in our DFT code.", "no_result": "Its calculation didn't finish. So it has no couplings here, which says nothing of the real defect's.", "run_times": ["an HSE06 relaxation and hyperfine couplings in VASP, with no result as it passed its time limit: 60,004 s on 32 vCPUs (AMD EPYC).", "a rough start in PBEsol or PBEsol+U and an HSE06 relaxation of the other state, in VASP (155 atoms): 2,608 s on 32 vCPUs (Intel Xeon)."]}